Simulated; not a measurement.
{"material": "amorphous SiO₂/largely crystalline HfO₂ with an oxide layer of 75% In and 25% Ta", "family": "dipole layers between amorphous silica and largely crystalline hafnia", "design": {"dopant": "Ta", "codopant": "In", "share": 75}, "added_cations_1e14_per_cm2": {"In": 5.44, "Ta": 1.81}, "method": "Learned potentials made this structure. NEP89 quenched the two films, and PET-MAD relaxed them, and then, with every mass set to 25 u, melted the middle of the stack at 5000 K, held it at 3200 K for 4.5 ps, cooled it to 1400 K in 9 ps and then to 100 K, and relaxed it. r²SCAN at 500 eV (PAW, Γ point, dipole correction) then relaxed it for up to 12 steps, towards 0.12 eV/Å. Atoms tagged 0 stayed where the potentials put them, and those tagged 2 moved as one body. The undoped stacks' and crystalline oxides' values were calculated beforehand in the DFT code, with the same PAW files. A threshold shift is the vacuum step of a blank, which is the same stack with a layer of HfO₂, less this stack's.", "check_against_measurements": "This method missed its check: for six elements, differences between mean shifts were 0.32 V off, where 0.25 was allowed and predicting no change gives 0.44. That supports a large change's direction, and not its size. The other quantities are unchecked. No measured shift was compared for In.", "limits": "There is no silicon channel, gate metal or fixed charge, and the layer was put at the interface by hand. The potentials have no explicit long-range electrostatics. PET-MAD's energies favour large dipoles more than r²SCAN's do, so it probably exaggerates differences between layers. The slab's free faces can set its gap. The melt's height is fixed by an assumed volume for each oxide, which the added thickness mostly repeats.", "note": "This is one small glass. Its step scatters from glass to glass by 0.6 to 1.2 V, depending on the layer, so only the mean of many is a prediction. A state's shares are as the DFT code divides it among the atoms, and another division would give other shares.", "zero_of_the_shifts": "The blank only adds HfO₂ to HfO₂, which should shift nothing, yet its vacuum step lies 0.26 ± 0.05 V from that of the stack with no layer, for an unknown cause. So the zero of these shifts is unsure by about that much, and those from the blank were mostly more negative than the measured ones. This layer's mean shift is negative from the blank and positive from the stack with no layer, so the calculation doesn't show which way it moves a threshold.", "threshold_shift_of_all_cells_V": {"mean": -0.159, "standard_error": 0.066, "cells": 127, "mean_from_the_stack_with_no_layer": 0.106}, "r2SCAN": {"vacuum_step_hafnia_less_silica_eV": -2.106, "slab_gap_eV": 3.452, "highest_filled_state_shares": {"O": 0.94, "Si": 0.01, "Hf": 0.01, "Ta": 0.0, "In": 0.04}, "lowest_empty_state_shares": {"O": 0.54, "Si": 0.02, "Hf": 0.06, "Ta": 0.02, "In": 0.36}, "threshold_shift_V": 0.547, "largest_force_left_eV_per_angstrom": 0.114, "dopants": {"In": {"effective_coordination_number": 5.04, "oxygen_bond_angstrom": 2.128, "share_of_its_oxygens_on_Si": 0.33, "share_of_its_oxygens_on_Hf": 0.58}, "Ta": {"effective_coordination_number": 4.62, "oxygen_bond_angstrom": 1.913, "share_of_its_oxygens_on_Si": 0.33, "share_of_its_oxygens_on_Hf": 0.33}}, "Si_O_Si_bridges": 42, "oxygens_on_one_Si": 12, "O_O_bonds": 0}, "structure_from_the_learned_potentials": {"cell_angstrom": [10.5, 10.5, 29.0], "elements": "O O Si O O O O Si Si O O Si O O O Si O O Si Si Si O O Si O O O Si O O Si Si O O O O O Si Si O O O Si Si O O Si O O Si O O O O O O O O O Si O Si Si O O O O Si Si O O Si O Hf O Hf O Hf Hf O O Hf Hf O O O O Hf O O O O O O O Hf O Hf O Hf O Hf O O Hf O O Hf O O O Hf O Hf O O O O O Hf O O O Hf O O O O Hf Hf O Hf Hf Hf O O O Hf O O O O O Hf O Ta Ta O In O O O In In In O O O In O In O O O O O", "tags": "0111010001010011100100100000110011000100101011101110101000011010111101111122111211212222112221121111121221112222222211111211121212211212222112221111111111111111111111", "positions_angstrom": [[2.293, 9.936, 7.107], [8.072, 0.479, 9.44], [4.181, 6.706, 11.416], [3.007, 5.872, 10.573], [10.026, 10.475, 7.312], [9.353, 6.411, 12.014], [7.614, 9.796, 6.003], [3.198, 8.731, 6.512], [0.568, 2.601, 8.58], [3.912, 0.473, 12.3], [9.346, 1.275, 5.215], [4.922, 9.785, 11.917], [1.461, 1.271, 8.587], [9.196, 4.045, 5.346], [8.635, 3.901, 12.923], [6.784, 5.988, 9.665], [6.613, 1.404, 15.082], [6.15, 9.936, 8.159], [1.002, 10.329, 8.006], [8.807, 4.062, 14.564], [3.392, 6.002, 7.388], [3.493, 7.612, 7.665], [4.507, 5.268, 15.636], [0.441, 7.893, 5.712], [5.853, 1.203, 6.197], [0.282, 7.858, 7.354], [1.754, 5.787, 7.455], [6.083, 5.442, 6.654], [7.994, 7.043, 9.734], [7.84, 2.208, 11.24], [0.398, 6.431, 8.164], [9.341, 2.633, 6.136], [5.564, 6.337, 10.652], [3.636, 3.256, 10.571], [2.081, 8.043, 5.44], [0.166, 2.857, 7.038], [4.703, 9.292, 6.03], [2.966, 4.409, 9.726], [6.062, 10.117, 6.542], [10.09, 9.16, 5.131], [2.829, 1.772, 19.508], [6.029, 2.026, 8.658], [8.731, 6.753, 13.497], [9.2, 10.286, 5.907], [0.954, 9.522, 9.446], [1.49, 3.826, 9.233], [0.187, 9.726, 10.857], [9.614, 5.577, 7.568], [10.105, 0.718, 11.104], [7.557, 3.733, 11.692], [9.709, 2.609, 9.438], [6.267, 6.156, 8.097], [9.286, 8.213, 13.922], [4.55, 5.86, 6.187], [5.791, 10.492, 10.682], [10.116, 6.56, 5.2], [7.469, 5.895, 5.881], [5.995, 3.833, 6.658], [8.076, 2.392, 7.115], [6.46, 0.518, 9.303], [0.956, 9.395, 12.249], [9.087, 5.544, 5.992], [8.945, 1.505, 10.313], [3.85, 4.76, 8.358], [9.434, 8.732, 10.828], [7.167, 6.515, 13.543], [4.108, 6.201, 12.978], [9.352, 7.152, 10.585], [6.465, 2.39, 7.14], [9.81, 3.067, 15.4], [0.153, 6.612, 9.734], [5.534, 9.315, 14.849], [4.554, 9.988, 18.131], [8.323, 5.853, 19.747], [4.647, 0.508, 21.86], [8.139, 1.77, 23.439], [4.896, 7.903, 15.152], [1.183, 5.615, 19.755], [3.338, 6.727, 14.895], [6.385, 2.921, 23.868], [8.041, 2.005, 17.802], [6.352, 8.887, 18.243], [9.885, 4.356, 22.336], [5.307, 2.185, 17.275], [4.646, 5.758, 21.854], [9.892, 0.479, 23.813], [1.135, 0.513, 21.855], [4.641, 7.017, 23.436], [4.632, 4.501, 18.254], [2.665, 7.003, 19.611], [9.894, 8.171, 23.866], [8.142, 8.486, 22.052], [4.644, 8.485, 22.047], [2.874, 4.577, 20.27], [9.85, 1.889, 19.932], [4.64, 1.77, 23.439], [9.939, 7.74, 16.785], [3.029, 8.534, 18.356], [0.536, 1.583, 17.75], [8.17, 0.826, 19.731], [1.47, 7.747, 14.475], [1.136, 1.77, 23.438], [7.782, 7.554, 18.828], [1.136, 3.237, 22.046], [1.138, 7.021, 23.432], [1.962, 5.14, 15.296], [6.077, 3.795, 12.334], [1.113, 0.706, 19.594], [6.395, 0.48, 23.81], [4.639, 3.232, 22.044], [2.888, 5.728, 23.798], [9.892, 9.608, 22.339], [8.134, 5.763, 21.855], [2.887, 4.351, 22.334], [8.136, 3.236, 22.048], [1.13, 5.761, 21.852], [2.664, 7.383, 16.817], [2.874, 2.285, 16.184], [6.438, 9.866, 20.056], [8.019, 0.626, 16.18], [5.004, 7.48, 18.72], [2.889, 8.168, 23.864], [2.986, 9.815, 20.224], [4.47, 0.768, 19.738], [1.023, 4.726, 17.904], [6.39, 5.728, 23.812], [9.915, 4.561, 20.221], [6.389, 8.17, 23.869], [4.458, 5.8, 19.744], [6.394, 9.603, 22.342], [8.147, 0.512, 21.857], [9.758, 8.588, 18.489], [6.446, 3.416, 18.361], [6.388, 4.355, 22.338], [1.168, 9.48, 18.386], [9.886, 2.922, 23.866], [2.889, 0.479, 23.806], [8.14, 7.018, 23.44], [2.888, 2.92, 23.864], [4.378, 10.424, 15.224], [6.691, 9.46, 16.088], [1.141, 8.488, 22.042], [9.885, 5.729, 23.808], [2.892, 9.604, 22.339], [8.225, 10.019, 18.052], [0.456, 9.254, 14.062], [4.717, 1.733, 15.526], [7.374, 4.102, 15.28], [0.498, 6.293, 15.999], [9.476, 5.632, 14.568], [6.315, 2.006, 19.802], [9.643, 0.08, 15.237], [5.866, 4.99, 14.108], [3.044, 4.233, 16.846], [0.88, 1.62, 15.711], [4.191, 8.373, 11.468], [10.153, 6.998, 19.63], [8.194, 4.577, 18.212], [9.882, 3.251, 18.217], [9.764, 9.88, 20.194], [4.486, 2.4, 12.119], [1.614, 0.088, 14.648], [6.406, 4.9, 20.102], [7.499, 4.638, 10.323], [4.472, 2.928, 14.121], [5.882, 9.499, 13.257]]}, "structure_after_r2SCAN": {"cell_angstrom": [10.5, 10.5, 29.0], "elements": "O O Si O O O O Si Si O O Si O O O Si O O Si Si Si O O Si O O O Si O O Si Si O O O O O Si Si O O O Si Si O O Si O O Si O O O O O O O O O Si O Si Si O O O O Si Si O O Si O Hf O Hf O Hf Hf O O Hf Hf O O O O Hf O O O O O O O Hf O Hf O Hf O Hf O O Hf O O Hf O O O Hf O Hf O O O O O Hf O O O Hf O O O O Hf Hf O Hf Hf Hf O O O Hf O O O O O Hf O Ta Ta O In O O O In In In O O O In O In O O O O O", "tags": "0111010001010011100100100000110011000100101011101110101000011010111101111122111211212222112221121111121221112222222211111211121212211212222112221111111111111111111111", "positions_angstrom": [[2.293, 9.936, 7.107], [8.05, 0.478, 9.46], [4.05, 6.757, 11.2], [2.868, 5.936, 10.407], [10.026, 10.475, 7.312], [9.238, 6.44, 11.983], [7.614, 9.796, 6.003], [3.198, 8.731, 6.512], [0.568, 2.601, 8.58], [3.641, 0.423, 12.053], [9.346, 1.275, 5.215], [4.698, 9.777, 11.679], [1.461, 1.271, 8.587], [9.196, 4.045, 5.346], [8.432, 3.998, 12.938], [6.744, 6.003, 9.65], [6.264, 1.552, 14.687], [6.15, 9.936, 8.159], [1.002, 10.329, 8.006], [8.504, 4.238, 14.554], [3.392, 6.002, 7.388], [3.493, 7.612, 7.665], [4.248, 5.294, 15.351], [0.441, 7.893, 5.712], [5.853, 1.203, 6.197], [0.282, 7.858, 7.354], [1.754, 5.787, 7.455], [6.083, 5.442, 6.654], [7.925, 7.083, 9.744], [7.861, 2.228, 11.249], [0.398, 6.431, 8.164], [9.341, 2.633, 6.136], [5.472, 6.319, 10.579], [3.543, 3.325, 10.55], [2.081, 8.043, 5.44], [0.166, 2.857, 7.038], [4.703, 9.292, 6.03], [2.892, 4.435, 9.664], [6.062, 10.117, 6.542], [10.09, 9.16, 5.131], [2.609, 2.0, 19.005], [6.029, 2.026, 8.658], [8.452, 6.852, 13.362], [9.2, 10.286, 5.907], [0.967, 9.536, 9.459], [1.429, 3.857, 9.195], [0.17, 9.749, 10.858], [9.614, 5.577, 7.568], [10.106, 0.751, 11.076], [7.468, 3.735, 11.639], [9.689, 2.619, 9.412], [6.267, 6.156, 8.097], [8.897, 8.359, 13.702], [4.55, 5.86, 6.187], [5.683, 10.606, 10.629], [10.116, 6.56, 5.2], [7.469, 5.895, 5.881], [5.995, 3.833, 6.658], [8.076, 2.392, 7.115], [6.452, 0.536, 9.275], [0.839, 9.462, 12.302], [9.087, 5.544, 5.992], [8.939, 1.521, 10.295], [3.85, 4.76, 8.358], [9.413, 8.762, 10.767], [6.906, 6.515, 13.324], [3.949, 6.318, 12.77], [9.308, 7.184, 10.552], [6.465, 2.39, 7.14], [9.571, 3.294, 15.364], [0.107, 6.615, 9.729], [5.222, 9.332, 14.576], [4.316, 10.14, 17.653], [8.109, 6.07, 19.24], [4.416, 0.751, 21.36], [7.908, 2.013, 22.939], [4.553, 7.991, 15.076], [0.977, 5.861, 19.292], [3.069, 6.728, 14.602], [6.154, 3.164, 23.368], [7.765, 2.178, 17.344], [6.121, 9.05, 17.788], [9.654, 4.599, 21.837], [4.983, 2.219, 17.0], [4.415, 6.001, 21.355], [9.661, 0.722, 23.314], [0.904, 0.756, 21.356], [4.41, 7.26, 22.937], [4.392, 4.616, 17.84], [2.478, 7.251, 19.288], [9.663, 8.414, 23.366], [7.911, 8.729, 21.553], [4.412, 8.728, 21.548], [2.634, 4.78, 19.77], [9.595, 2.125, 19.497], [4.408, 2.013, 22.94], [9.978, 8.255, 16.098], [2.801, 8.705, 17.938], [0.27, 1.69, 17.372], [7.94, 1.052, 19.25], [1.202, 7.581, 14.12], [0.905, 2.014, 22.938], [7.604, 7.747, 18.258], [0.905, 3.48, 21.547], [0.907, 7.264, 22.933], [1.711, 5.145, 14.958], [5.956, 3.712, 12.197], [0.914, 0.9, 19.143], [6.164, 0.723, 23.311], [4.408, 3.475, 21.545], [2.657, 5.971, 23.299], [9.66, 9.851, 21.84], [7.903, 6.006, 21.356], [2.656, 4.594, 21.834], [7.905, 3.48, 21.549], [0.899, 6.004, 21.353], [2.3, 7.346, 16.569], [2.546, 2.303, 15.834], [6.21, 10.081, 19.569], [7.716, 0.812, 15.742], [4.784, 7.644, 18.258], [2.658, 8.411, 23.365], [2.778, 10.062, 19.736], [4.276, 1.026, 19.179], [0.768, 4.876, 17.492], [6.158, 5.971, 23.312], [9.699, 4.829, 19.761], [6.158, 8.413, 23.37], [4.238, 5.984, 19.267], [6.163, 9.846, 21.842], [7.916, 0.756, 21.358], [9.562, 8.856, 17.926], [6.224, 3.624, 17.848], [6.156, 4.598, 21.839], [0.978, 9.658, 17.978], [9.655, 3.165, 23.366], [2.658, 0.722, 23.307], [7.909, 7.261, 22.941], [2.657, 3.163, 23.364], [4.086, 10.485, 14.835], [6.446, 9.594, 15.692], [0.91, 8.731, 21.543], [9.654, 5.972, 23.309], [2.661, 9.847, 21.84], [7.993, 10.222, 17.568], [0.181, 9.143, 14.07], [4.387, 1.769, 15.228], [7.041, 4.179, 15.236], [0.325, 6.372, 15.817], [9.106, 5.817, 14.584], [6.12, 2.261, 19.359], [9.347, 0.415, 14.77], [5.595, 4.991, 13.851], [2.764, 4.246, 16.509], [0.586, 1.647, 15.35], [4.017, 8.403, 11.118], [9.961, 7.183, 18.911], [7.992, 4.769, 17.76], [9.642, 3.41, 17.717], [9.536, 10.07, 19.679], [4.428, 2.275, 11.921], [1.34, -0.187, 14.908], [6.194, 5.137, 19.599], [7.448, 4.648, 10.287], [4.143, 2.991, 13.851], [5.614, 9.401, 13.005]]}, "run_times": ["melt and quench of 2 cells with the learned potential PET-MAD, 64 runs (166 atoms): 2,047 to 6,101 s each on 4 vCPUs (AMD EPYC, Intel Xeon).", "r²SCAN relaxation, 128 runs (166 atoms): 127 to 1,337 s each on 16 vCPUs (AMD EPYC, Intel Xeon).", "HSE06 single point, 4 runs (166 atoms): 655 to 1,292 s each on 16 vCPUs (AMD EPYC, Intel Xeon)."]}